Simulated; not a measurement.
{"formula": "Rb2SrBe2H8", "space_group": "R-3m", "property": "orbital make-up of the electronic states", "method": {"name": "r²SCAN+rVV10, with Löwdin's projections of the states", "program": "our DFT code", "known_error": "In our tests on 61 crystals, our DFT code and VASP agreed within 0.05 eV on a centre and 1 point on a share nine times in ten, but another choice of orbitals often changes a share by 10 to 60% of itself, and typically moves a centre by 0.1 eV, or by 0.3 for an early metal's d and 0.7 for a metal's p."}, "notes": ["Our DFT code projects the states on free atoms' orbitals, made orthogonal by Löwdin's method, and our own script averages over energy, so counts and shares are approximate.", "A shell's centre is the mean energy of the middle 80% of its filled states, over all its element's atoms, and its marks are the means around their 10% and 90% points. Its count includes its share of the bonds, so a formally empty shell has one too.", "Energies are from the valence-band top, and states are counted down to −12 eV, or −17 for Rb 4p. A shell may have gaps between its marks, so its centre is a mean and needn't be a level. Weight in a distant band can pull a mark far out, and the centre too.", "The shares of the highest filled and the lowest empty state are means over any states that are degenerate with them. Those within 0.3 eV can differ, since a flatter band nearby can outweigh that state.", "The empty d shell of Sr is projected on for the shares, and not for the counts.", "The d shell of Sr is wide enough to take in part of the neighbours' states, so its weight in the filled states can be too high.", "These states are calculated without spin–orbit coupling, which would split Rb 4p.", "The remaining notes are on the crystal's structure and ground state.", "The gap in r²SCAN+rVV10 is typically 20 to 30% too narrow, by our tests."], "caution": "Some of these results are doubtful; see the notes after them.", "structure": {"cell": {"a": 5.243, "c": 21.766}, "sites": [["Rb", "6c", 0, 0, 0.2038], ["Sr", "3a", 0, 0, 0], ["Be", "6c", 0, 0, 0.3979], ["H", "6c", 0, 0, 0.3315], ["H", "18h", 0.1509, 0.8491, 0.5795]], "relaxed_in": "r²SCAN+rVV10", "starting_structure": "a calculated one, made by putting other elements into a structure from the Materials Project or the Crystallography Open Database and relaxing it with the learned potential PET-OMat"}, "values": {"filled_shells": {"Rb 4p": {"electrons_per_atom": 6.0, "centre_eV": -9.6, "lower_mark_eV": -10.1, "upper_mark_eV": -9.1}, "H 1s": {"electrons_per_atom": 1.2, "centre_eV": -1.38, "lower_mark_eV": -3.7, "upper_mark_eV": -0.3}}, "shares_within_0.3_eV_of_the_valence_band_top_percent": {"H 1s": 66, "Sr 4d": 5, "the rest": 29}, "shares_within_0.3_eV_of_the_conduction_band_bottom_percent": {"Sr 4d": 49, "H 1s": 5, "the rest": 46}, "shares_of_the_highest_filled_state_percent": {"H 1s": 70, "the rest": 30}, "shares_of_the_lowest_empty_state_percent": {"Sr 4d": 66, "H 1s": 7, "the rest": 27}}, "ground_state": {"method": "r²SCAN+rVV10", "program": "our DFT code", "energy_above_hull_meV_per_atom": 31, "magnetic_order": "none"}, "notes_on_the_results": {"notes": ["The highest energy at which Rb 4p holds most of the states is −9.17 eV, and the next band begins 4.40 eV above that.", "The rest of the states lies in shells that aren't named, such as most elements' outer s, or in no orbital, as between the atoms. At the conduction-band bottom it is so large that the named shells are a poor description. Most metals' empty p shells aren't projected on, so their neighbours' counts and shares take in part of that weight."]}, "run_times": {"this_property": ["Our DFT code, r²SCAN+rVV10 single point with density of states, 2 runs (13 atoms, 6×6×6 k-mesh, 13×13×13 k-mesh for the density of states): 14 to 15 s each on 16 vCPUs (Intel Xeon).", "Of these, the runs added for the analysis of the shells (methods run: r²SCAN+rVV10) used 4.0 vCPU-minutes.", "Of these, the runs added for the analysis of the band edges (methods run: r²SCAN+rVV10) used 3.7 vCPU-minutes.", "A calculation may also rest on runs that weren't added for it."]}}